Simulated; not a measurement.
{"material": "amorphous SiO₂/largely crystalline HfO₂ with an oxide layer of 50% Hg and 50% Sn", "family": "dipole layers between amorphous silica and largely crystalline hafnia", "design": {"dopant": "Hg", "codopant": "Sn", "share": 50}, "added_cations_1e14_per_cm2": {"Hg": 3.63, "Sn": 3.63}, "method": "Learned potentials made this structure. NEP89 quenched the two films, and PET-MAD relaxed them, and then, with every mass set to 25 u, melted the middle of the stack at 5000 K, held it at 3200 K for 4.5 ps, cooled it to 1400 K in 9 ps and then to 100 K, and relaxed it. r²SCAN at 500 eV (PAW, Γ point, dipole correction) then relaxed it for up to 12 steps, towards 0.12 eV/Å. Atoms tagged 0 stayed where the potentials put them, and those tagged 2 moved as one body. The undoped stacks' and crystalline oxides' values were calculated beforehand in the DFT code, with the same PAW files. A threshold shift is the vacuum step of a blank, which is the same stack with a layer of HfO₂, less this stack's.", "check_against_measurements": "This method missed its check: for six elements, differences between mean shifts were 0.32 V off, where 0.25 was allowed and predicting no change gives 0.44. That supports a large change's direction, and not its size. The other quantities are unchecked. No measured shift was compared for Hg. No measured shift was compared for Sn.", "limits": "There is no silicon channel, gate metal or fixed charge, and the layer was put at the interface by hand. The potentials have no explicit long-range electrostatics. PET-MAD's energies favour large dipoles more than r²SCAN's do, so it probably exaggerates differences between layers. The slab's free faces can set its gap. The melt's height is fixed by an assumed volume for each oxide, which the added thickness mostly repeats.", "note": "This is one small glass. Its step scatters from glass to glass by 0.6 to 1.2 V, depending on the layer, so only the mean of many is a prediction. A state's shares are as the DFT code divides it among the atoms, and another division would give other shares.", "zero_of_the_shifts": "The blank only adds HfO₂ to HfO₂, which should shift nothing, yet its vacuum step lies 0.26 ± 0.05 V from that of the stack with no layer, for an unknown cause. So the zero of these shifts is unsure by about that much, and those from the blank were mostly more negative than the measured ones.", "threshold_shift_of_all_cells_V": {"mean": -0.387, "standard_error": 0.074, "cells": 104, "mean_from_the_stack_with_no_layer": -0.126}, "left_out_of_the_mean_because": "the gap was under 0.2 eV", "r2SCAN": {"vacuum_step_hafnia_less_silica_eV": -1.475, "slab_gap_eV": 0.012, "highest_filled_state_shares": {"Si": 0.02, "O": 0.77, "Hf": 0.01, "Hg": 0.19, "Sn": 0.0}, "lowest_empty_state_shares": {"Si": 0.01, "O": 0.86, "Hf": 0.02, "Hg": 0.1, "Sn": 0.01}, "threshold_shift_V": -0.141, "largest_force_left_eV_per_angstrom": 0.234, "dopants": {"Hg": {"effective_coordination_number": 2.66, "oxygen_bond_angstrom": 2.195, "share_of_its_oxygens_on_Si": 0.5, "share_of_its_oxygens_on_Hf": 0.5}, "Sn": {"effective_coordination_number": 4.97, "oxygen_bond_angstrom": 2.017, "share_of_its_oxygens_on_Si": 0.2, "share_of_its_oxygens_on_Hf": 0.9}}, "Si_O_Si_bridges": 42, "oxygens_on_one_Si": 12, "O_O_bonds": 0}, "structure_from_the_learned_potentials": {"cell_angstrom": [10.5, 10.5, 29.0], "elements": "Si O Si O O O O O O Si O O O O Si Si O Si O Si O O O O Si O Si Si O O Si O O Si Si Si O O O Si O Si O O O Si Si Si Si O O O O O O O O O O O Si Si O O Si O O Si O O O O Hf O O O O O O O O O O O Hf Hf Hf O Hf O O O O O Hf Hf O O Hf O Hf O O O Hf O O O O Hf Hf O O Hf O O O O Hf Hf O O Hf Hf O O Hf O O Hf O O O Hf Hf O O O Hf O Hf O Hf O O O O Hg O O Sn Hg O Hg O Sn Hg O O O O Sn Sn O", "tags": "11101010110010101110000110000110000010011010110111100110111000100001110011112122211211121222111221212222121122212221211121121112211112211221222211111111111111111111", "positions_angstrom": [[5.824, 7.902, 11.474], [10.276, 0.828, 10.09], [2.858, 8.188, 11.687], [9.895, 1.526, 6.118], [5.794, 3.354, 12.71], [2.95, 8.216, 5.396], [4.333, 7.517, 12.051], [3.954, 6.67, 8.821], [1.311, 1.025, 12.812], [1.844, 2.387, 12.126], [7.539, 0.433, 5.35], [5.524, 9.154, 5.321], [1.553, 7.182, 11.614], [8.316, 4.594, 7.762], [6.154, 8.369, 16.102], [4.426, 3.384, 8.644], [3.483, 2.433, 12.481], [7.171, 4.825, 8.843], [1.781, 2.423, 10.503], [0.412, 2.685, 6.661], [1.203, 8.597, 7.307], [1.874, 0.763, 8.286], [1.94, 2.366, 6.245], [6.967, 6.751, 11.742], [7.982, 5.99, 10.714], [10.326, 4.081, 6.096], [7.068, 9.426, 5.791], [8.041, 10.284, 8.391], [0.317, 2.795, 8.29], [5.602, 8.296, 9.903], [2.119, 9.765, 14.328], [9.375, 7.399, 7.342], [2.1, 6.208, 6.89], [9.219, 7.242, 5.724], [4.06, 9.236, 6.051], [2.875, 1.327, 7.096], [2.499, 9.28, 12.804], [3.12, 4.274, 8.316], [8.546, 5.795, 5.399], [6.871, 0.122, 11.372], [6.426, 9.25, 12.122], [1.636, 7.568, 6.118], [5.187, 7.191, 15.63], [5.764, 4.244, 8.291], [7.389, 6.418, 9.225], [4.943, 2.497, 11.644], [8.265, 1.59, 6.227], [4.22, 8.246, 9.081], [0.512, 6.793, 10.421], [4.57, 3.166, 10.233], [7.532, 10.267, 9.922], [0.289, 7.352, 5.191], [3.415, 0.221, 6.052], [9.592, 6.167, 10.965], [3.076, 8.774, 10.147], [9.588, 9.929, 8.055], [7.617, 4.39, 10.394], [5.526, 1.039, 11.266], [7.859, 0.926, 12.346], [7.849, 1.303, 7.805], [10.303, 8.498, 8.105], [2.657, 5.803, 8.365], [1.382, 5.89, 9.389], [7.112, 9.356, 7.423], [8.732, 4.411, 6.218], [4.313, 8.902, 7.602], [8.168, 8.371, 5.19], [0.884, 1.645, 9.333], [3.058, 0.454, 14.912], [0.027, 8.124, 9.647], [4.19, 2.051, 7.741], [7.878, 3.098, 5.725], [0.669, 4.977, 14.316], [6.045, 0.413, 18.296], [0.712, 3.167, 19.638], [6.536, 8.239, 17.726], [0.809, 4.246, 23.809], [1.195, 8.324, 19.609], [4.31, 4.246, 23.809], [0.81, 9.495, 23.81], [9.562, 1.837, 21.8], [4.101, 0.586, 20.261], [2.51, 8.394, 15.204], [7.81, 9.494, 23.809], [4.015, 0.466, 16.65], [4.655, 4.027, 17.769], [5.955, 7.166, 19.591], [4.311, 9.494, 23.809], [2.607, 6.712, 19.512], [6.061, 9.812, 21.99], [6.059, 1.839, 21.8], [9.561, 9.811, 21.989], [7.702, 5.902, 20.087], [2.416, 5.848, 14.126], [0.808, 8.551, 16.615], [2.559, 8.344, 23.38], [4.307, 7.054, 23.747], [6.464, 3.134, 17.966], [9.561, 3.095, 23.382], [2.158, 6.844, 17.413], [4.311, 5.68, 22.279], [7.812, 4.245, 23.81], [7.813, 7.053, 23.75], [4.312, 1.805, 23.756], [9.753, 7.399, 19.622], [2.56, 4.564, 21.991], [3.994, 8.296, 19.443], [9.649, 8.668, 17.903], [9.561, 4.559, 21.987], [6.061, 3.094, 23.383], [9.561, 8.344, 23.381], [7.888, 0.579, 20.185], [0.81, 7.053, 23.754], [4.312, 0.432, 22.284], [2.555, 7.09, 21.796], [4.333, 5.932, 20.246], [0.811, 1.804, 23.755], [0.82, 5.895, 20.158], [7.806, 4.656, 18.425], [2.576, 9.905, 19.412], [2.562, 1.842, 21.802], [4.529, 3.125, 19.667], [9.506, 1.97, 19.58], [2.56, 3.096, 23.384], [0.038, 6.936, 15.588], [0.992, 0.627, 20.152], [2.613, 2.454, 19.802], [6.062, 4.562, 21.992], [6.061, 7.088, 21.798], [6.185, 1.894, 19.635], [7.849, 8.354, 19.87], [7.886, 3.111, 19.976], [5.829, 5.643, 18.265], [7.812, 0.43, 22.282], [0.81, 5.681, 22.28], [8.998, 0.808, 17.896], [0.842, 4.168, 16.076], [7.81, 1.803, 23.752], [0.812, 0.432, 22.283], [9.662, 5.912, 18.258], [7.813, 5.679, 22.28], [9.564, 7.087, 21.798], [6.06, 8.345, 23.38], [2.562, 9.816, 21.992], [4.029, 4.827, 16.032], [2.644, 4.437, 18.58], [7.745, 5.165, 16.464], [7.359, 2.769, 14.014], [7.593, 8.175, 15.328], [5.493, 9.816, 15.909], [8.599, 6.481, 15.361], [9.858, 0.834, 12.351], [0.62, 9.82, 15.027], [3.898, 3.396, 14.454], [2.83, 1.317, 18.244], [7.779, 9.788, 18.466], [8.486, 1.972, 16.146], [1.151, 3.636, 12.886], [2.431, 9.598, 17.442], [4.49, 2.37, 16.438], [9.416, 3.347, 17.965], [0.631, 4.508, 18.034], [3.314, 6.651, 15.682], [9.226, 5.349, 13.876]]}, "structure_after_r2SCAN": {"cell_angstrom": [10.5, 10.5, 29.0], "elements": "Si O Si O O O O O O Si O O O O Si Si O Si O Si O O O O Si O Si Si O O Si O O Si Si Si O O O Si O Si O O O Si Si Si Si O O O O O O O O O O O Si Si O O Si O O Si O O O O Hf O O O O O O O O O O O Hf Hf Hf O Hf O O O O O Hf Hf O O Hf O Hf O O O Hf O O O O Hf Hf O O Hf O O O O Hf Hf O O Hf Hf O O Hf O O Hf O O O Hf Hf O O O Hf O Hf O Hf O O O O Hg O O Sn Hg O Hg O Sn Hg O O O O Sn Sn O", "tags": "11101010110010101110000110000110000010011010110111100110111000100001110011112122211211121222111221212222121122212221211121121112211112211221222211111111111111111111", "positions_angstrom": [[5.814, 7.929, 11.466], [10.339, 0.829, 10.134], [2.827, 8.252, 11.59], [9.895, 1.526, 6.118], [5.966, 3.32, 12.634], [2.95, 8.216, 5.396], [4.298, 7.632, 12.035], [3.954, 6.67, 8.821], [1.343, 1.366, 12.899], [2.028, 2.539, 12.008], [7.539, 0.433, 5.35], [5.524, 9.154, 5.321], [1.543, 7.183, 11.654], [8.316, 4.594, 7.762], [6.924, 8.646, 15.544], [4.426, 3.384, 8.644], [3.625, 2.404, 12.404], [7.162, 4.834, 8.824], [1.898, 2.377, 10.407], [0.412, 2.685, 6.661], [1.203, 8.597, 7.307], [1.874, 0.763, 8.286], [1.94, 2.366, 6.245], [6.916, 6.734, 11.713], [7.95, 6.011, 10.675], [10.326, 4.081, 6.096], [7.068, 9.426, 5.791], [8.041, 10.284, 8.391], [0.317, 2.795, 8.29], [5.582, 8.341, 9.905], [2.546, 9.849, 14.122], [9.375, 7.399, 7.342], [2.1, 6.208, 6.89], [9.219, 7.242, 5.724], [4.06, 9.236, 6.051], [2.875, 1.327, 7.096], [2.427, 9.502, 12.524], [3.12, 4.274, 8.316], [8.546, 5.795, 5.399], [6.957, 0.073, 11.365], [6.479, 9.233, 12.139], [1.636, 7.568, 6.118], [5.967, 7.549, 14.886], [5.764, 4.244, 8.291], [7.347, 6.434, 9.191], [5.072, 2.47, 11.596], [8.265, 1.59, 6.227], [4.22, 8.239, 9.055], [0.5, 6.798, 10.419], [4.637, 3.145, 10.212], [7.609, 10.202, 9.929], [0.289, 7.352, 5.191], [3.415, 0.221, 6.052], [9.558, 6.198, 10.913], [3.017, 8.757, 10.045], [9.588, 9.929, 8.055], [7.62, 4.408, 10.371], [5.646, 1.014, 11.216], [7.986, 0.836, 12.322], [7.849, 1.303, 7.805], [10.303, 8.498, 8.105], [2.657, 5.803, 8.365], [1.396, 5.903, 9.409], [7.112, 9.356, 7.423], [8.732, 4.411, 6.218], [4.313, 8.902, 7.602], [8.168, 8.371, 5.19], [0.934, 1.66, 9.301], [3.641, 0.487, 14.478], [0.055, 8.144, 9.65], [4.19, 2.051, 7.741], [7.878, 3.098, 5.725], [1.288, 5.291, 13.95], [6.928, 0.452, 17.778], [1.541, 3.158, 19.146], [7.198, 8.352, 17.166], [1.679, 4.211, 23.276], [2.017, 8.344, 18.778], [5.18, 4.211, 23.276], [1.68, 9.46, 23.277], [10.432, 1.802, 21.267], [5.0, 0.596, 19.712], [3.075, 8.393, 14.731], [8.68, 9.459, 23.276], [4.736, 0.597, 16.099], [5.51, 4.13, 17.32], [6.706, 7.303, 19.099], [5.181, 9.46, 23.276], [3.421, 6.689, 18.985], [6.931, 9.777, 21.457], [6.929, 1.804, 21.267], [10.431, 9.776, 21.456], [8.75, 5.888, 19.573], [3.251, 5.774, 13.778], [1.681, 8.495, 16.493], [3.429, 8.309, 22.847], [5.177, 7.02, 23.214], [7.269, 3.16, 17.44], [10.431, 3.06, 22.849], [3.085, 6.859, 16.913], [5.181, 5.645, 21.746], [8.682, 4.21, 23.277], [8.683, 7.018, 23.217], [5.182, 1.77, 23.223], [10.414, 7.26, 19.136], [3.43, 4.529, 21.458], [4.85, 8.293, 19.022], [10.273, 8.53, 17.463], [10.431, 4.524, 21.454], [6.931, 3.059, 22.85], [10.431, 8.309, 22.848], [8.76, 0.55, 19.654], [1.68, 7.018, 23.221], [5.182, 0.398, 21.751], [3.425, 7.055, 21.263], [5.183, 5.896, 19.664], [1.681, 1.769, 23.222], [1.645, 5.917, 19.616], [8.695, 4.598, 17.971], [3.475, 9.951, 18.901], [3.432, 1.807, 21.268], [5.373, 3.157, 19.175], [10.379, 1.894, 19.057], [3.43, 3.061, 22.851], [0.821, 7.044, 15.254], [1.836, 0.589, 19.616], [3.469, 2.498, 19.316], [6.932, 4.527, 21.458], [6.931, 7.053, 21.265], [7.01, 1.894, 19.126], [8.533, 8.339, 19.374], [8.747, 3.068, 19.433], [6.776, 5.697, 17.844], [8.682, 0.395, 21.749], [1.68, 5.646, 21.747], [9.886, 0.743, 17.375], [1.653, 4.242, 15.564], [8.68, 1.768, 23.219], [1.682, 0.397, 21.75], [10.509, 5.849, 17.678], [8.683, 5.644, 21.747], [10.434, 7.052, 21.265], [6.93, 8.31, 22.846], [3.432, 9.781, 21.459], [5.108, 5.156, 15.662], [3.462, 4.447, 18.078], [8.391, 5.334, 16.045], [7.61, 2.842, 13.878], [8.421, 8.479, 14.888], [6.304, 10.111, 15.345], [9.341, 6.766, 15.131], [9.959, 0.983, 12.394], [1.253, 9.933, 15.099], [4.149, 3.67, 14.274], [3.618, 1.358, 17.753], [8.603, 9.78, 17.961], [9.225, 1.877, 15.64], [1.478, 3.969, 12.492], [3.509, 9.583, 16.941], [5.143, 2.566, 15.923], [10.26, 3.289, 17.412], [1.462, 4.446, 17.533], [4.187, 6.827, 15.169], [9.826, 5.611, 13.628]]}, "run_times": ["melt and quench of 2 cells with the learned potential PET-MAD, 64 runs (164 atoms): 2,399 to 5,592 s each on 4 vCPUs (AMD EPYC, Intel Xeon).", "r²SCAN relaxation, 123 runs (164 atoms): 128 to 1,615 s each on 16 vCPUs (AMD EPYC, Intel Xeon).", "HSE06 single point, 4 runs (164 atoms): 412 to 1,012 s each on 16 vCPUs (AMD EPYC, Intel Xeon)."]}